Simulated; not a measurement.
{"formula": "Y3IrIn5", "space_group": "P-62m", "property": "relaxed structure and formation energy", "method": {"name": "r²SCAN", "program": "dft", "known_error": "On alloys and other crystals with few anions or none in our tests, it missed measured formation enthalpies by 0.05 eV per atom and volumes by 1.5% on average. Its competing phases and elements may have used any of our builds. Put on one zero, their energies agreed within 0.13 meV per atom in nine of ten, but about one magnetic run in fifty ended in another state."}, "notes": ["A learned potential took the relaxation's first steps, and DFT finished it. No distortion of lower symmetry was looked for, except any that an order of spins or orbitals brings, so the crystal may be unstable against one.", "The values with spin–orbit coupling rest on a further run, with no atom moved. All the others leave it out.", "The hull is built from a list of measured and predicted phases of these elements, in the same method. Most of those were relaxed by a learned potential and then loosely by DFT, which in a few left the potential's cell as it was.", "In our tests the cohesive energies of 22 transition metals missed by 0.4 eV per atom on average, and a compound carries its elements' errors in proportion.", "The states at the Fermi level are averaged over about 0.1 eV.", "A label such as In1 counts that element's sites, in the structure's order.", "The formation energy is relative to hcp Y (ferromagnetic in r²SCAN, unlike the real metal; the moments lower that metal by about 40 meV per Y atom), fcc Ir and tetragonal In.", "Our list of phases has no other structure of this formula, so none was compared."], "structure": {"cell": {"a": 7.457, "c": 4.491}, "sites": [["Y", "3f", 0.391, 0, 0], ["Ir", "1a", 0, 0, 0], ["In", "2d", "1/3", "2/3", 0.5], ["In", "3g", 0.7627, 0, 0.5]], "relaxed_in": "r²SCAN", "before_relaxation": {"source": "a calculated one from the Alexandria database", "space_group": "P-62m", "cell": {"a": 7.495, "c": 4.509}, "sites": [["Y", "3f", 0.3916, 0, 0], ["Ir", "1a", 0, 0, 0], ["In", "2d", "1/3", "2/3", 0.5], ["In", "3g", 0.7623, 0, 0.5]]}}, "values": {"formation_energy_eV_per_atom": -0.705, "energy_above_hull_meV_per_atom": 0, "cohesive_energy_eV_per_atom": 4.2, "band_gap_eV": 0.0, "states_at_fermi_level_per_eV_per_atom": 0.33, "unenhanced_sommerfeld_coefficient_mJ_per_K2_per_mol_of_atoms": 0.78, "density_g_per_cm3": 7.93, "volume_Å3_per_atom": 24.03, "magnetic_order": "none", "formation_energy_with_spin_orbit_eV_per_atom": -0.707, "band_gap_with_spin_orbit_eV": 0.0, "states_at_fermi_level_with_spin_orbit_per_eV_per_atom": 0.34, "dimensions_of_bonding": 3, "is_polar": false, "nearest_neighbours_Å": {"Ir–In": 2.86, "In–In": 2.91, "Y–Ir": 2.92}, "neighbours": {"Y": "1 Ir at 2.92 Å and 10 In (4 at 3.21, 4 at 3.39 and 2 at 3.57 Å)", "Ir": "6 In at 2.86 Å and 3 Y at 2.92 Å", "In1": "3 In at 2.91 Å and 6 Y at 3.21 Å", "In2": "2 Ir at 2.86 Å, 4 In (2 at 2.91 and 2 at 3.06 Å) and 6 Y (4 at 3.39 and 2 at 3.57 Å) [distorted cuboctahedron]"}, "shortest_distances_of_other_pairs_Å": {"Y–Y": 3.99}, "lowest_mixture_of_other_formulas": [{"formula": "Y3Ir2In4", "space_group": "P-6", "share_of_atoms": 0.5, "formation_energy_eV_per_atom": -0.767, "structure_is_by_analogy": true}, {"formula": "Y3In5", "space_group": "Pnma", "share_of_atoms": 0.333, "formation_energy_eV_per_atom": -0.621, "structure_is_from": "the Materials Project"}, {"formula": "YIn3", "space_group": "Pm-3m", "share_of_atoms": 0.167, "formation_energy_eV_per_atom": -0.528, "structure_is_from": "the Materials Project"}], "energy_above_that_mixture_meV_per_atom": -26}, "notes_on_the_results": {"notes": ["The relaxed crystal is itself among the listed phases, one from Alexandria.", "No lower state came from starting with parallel spins."]}, "run_times": {"relaxation_and_ground_state": ["The learned potential PET-MAD, first guess at the structure, which DFT may not use (9 atoms): 15 s on 4 vCPUs (AMD EPYC).", "r²SCAN single point, 5 runs (9 atoms): from 9 s (200 k-points, light settings) to 19 s (539 k-points) on 4 vCPUs, summing to 78 s.", "r²SCAN relaxation (9 atoms, 225 k-points, 4 steps): 17 s on 4 vCPUs (AMD EPYC).", "r²SCAN relaxation (9 atoms, 539 k-points, 5 steps): 14 s on 16 vCPUs (AMD EPYC).", "r²SCAN single point with band energies (9 atoms, 243 k-points, bands at 116 k-points): 12 s on 16 vCPUs (AMD EPYC).", "r²SCAN single point with density of states (9 atoms, 112 k-points, 896-point k-mesh for the density of states): 20 s on 4 vCPUs (AMD EPYC).", "r²SCAN+SOC single point with density of states (9 atoms, 112 k-points, 896-point k-mesh for the density of states): 24 s on 16 vCPUs (AMD EPYC).", "Together these used 22 vCPU-minutes."]}}